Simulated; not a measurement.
{"formula": "Y3Au3Bi4", "space_group": "I-43d", "property": "electronic permittivity and Born charges", "method": {"name": "HSE06 perturbation theory, with the ions held, on the structure from r²SCAN+rVV10", "program": "dft", "known_error": "In our tests of HSE06 on 19 crystals without moments, the electronic permittivity was typically 2% from the measured one, and at worst 35% too low."}, "notes": ["The structure's stability wasn't tested in HSE06.", "The values leave out spin–orbit coupling.", "The remaining notes are on the crystal's structure and ground state.", "Without spin–orbit coupling, the gap in r²SCAN+rVV10 of a compound of Pb, Bi or Po can be far wider than the real one, as it is in PbTe and Bi₂Te₃.", "With spin–orbit coupling a gap in r²SCAN+rVV10 is usually too narrow, so it needn't be nearer the real one than the gap without."], "caution": "Some of these results are doubtful; see the notes after them.", "structure": {"cell": {"a": 10.061}, "sites": [["Y", "12a", 0.375, 0, 0.25], ["Au", "12b", 0.875, 0, 0.25], ["Bi", "16c", 0.0904, 0.0904, 0.0904]], "relaxed_in": "r²SCAN+rVV10", "starting_structure": "a calculated one from the Alexandria database"}, "values": {"electronic_permittivity": null, "refractive_index": null, "principal_refractive_indices": null, "birefringence": null, "reflectance_below_the_gap": null, "electronic_polarisability_Å3_per_formula_unit": null, "electronic_permittivity_tensor": null, "born_charges_e": null}, "ground_state": {"method": "r²SCAN+rVV10", "program": "dft", "energy_above_hull_meV_per_atom": 0, "magnetic_order": "none"}, "notes_on_the_results": {"notes": ["Those differ slightly, which adds to the error of any difference between the runs, and can by itself fail a check.", "The numbers that follow are only as calculated, and are too unsure to count as results. The response to a field didn't converge with the k-points of our usual mesh, and no finer one was run.", "Electronic permittivity ε∞, with the ions held: 24.50. Well below the gap and above the vibrations, the mean gives a refractive index of 4.949.", "Born charges in e, as means over directions: Y +3.39 (principal values +2.70, +2.70 and +4.78), Au −0.74, Bi −1.99 (principal values −2.69, −1.64 and −1.64).", "Where the gap without exact exchange is narrow or closed, as it is here, HSE06's electronic permittivity can be far off.", "The remaining notes are on the crystal's structure and ground state.", "The ground state's band edges weren't searched for again with spin–orbit coupling, so its gap with that may be too wide."]}, "run_times": {"this_property": ["HSE06 single point (20 atoms, 3×3×3 k-mesh): 61 s on 16 vCPUs (Intel Xeon).", "HSE06 DFPT permittivity and Born charges with their ground state (20 atoms, 3×3×3 k-mesh): 10 min on 32 vCPUs (Intel Xeon).", "r²SCAN DFPT permittivity and Born charges with their ground state (20 atoms, 3×3×3 k-mesh): 78 s on 16 vCPUs (Intel Xeon).", "r²SCAN DFPT permittivity and Born charges with their ground state (20 atoms, 5×5×5 k-mesh, further k-points of its own for the field's response): 95 s on 16 vCPUs (AMD EPYC).", "Together these used 6.5 vCPU-hours."]}}